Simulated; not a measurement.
{"material": "amorphous Y₀.₉La₀.₁O₁.₂₉N₀.₁₄ on SiGe", "family": "amorphous insulators on silicon, germanium and other cubic channels", "design": {"channel": "SiGe", "host": "Y", "guest": "La", "share": 0.1, "nitrogen": 0.1}, "what": "band alignment of amorphous Y₀.₉La₀.₁O₁.₂₉N₀.₁₄ and SiGe(001), as the mean of 10 stacks", "method": "A stack is periodic, with two abrupt interfaces on SiGe(001), and has no native oxide, interlayer, hydrogen or fixed charge. The insulator has just enough extra anions to take the electrons of the faces' cut bonds. The channel is an unstrained, ordered cell of eight atoms, and not a random alloy. The insulator was melted and quenched between the faces by the learned potential PET-MAD, with every mass set to 25 u, under restraints that keep the channel whole, its back bonds free of anions, the anions apart and the film unpolarised. Then r²SCAN relaxed it for up to about eight steps at one k-point, with the channel's inner planes held, and lined up the two sides by the potentials at their atoms. The insulator's edges are medians over 6 cells of the glass alone, which PET-MAD quenched and r²SCAN relaxed. They are from PBE0 with 1/ε∞ of exact exchange, in one snapshot of PET-MAD's zero-point and 300 K vibrations. The channel's edges are HSE06's at r²SCAN's lattice, with the valence edge raised as spin–orbit coupling raises r²SCAN's. The code is our DFT code, but for the channel's lattice and spin–orbit shift and the glass's ε∞, which are VASP's. The optical permittivity is from r²SCAN in VASP.", "check_against_measurements": {"summary": "This method failed its check, against internal photoemission from one group on 12 channels and photoemission from seven groups on silicon. Between channels, a change in the insulator's conduction edge over the channel's valence edge was 0.68 eV off (root mean square), where 0.5 was allowed and predicting no change gives 0.70. A change of insulator was 0.69 eV off for electrons, against 0.64, and 0.87 for holes, against 0.92. Without silica, both were about twice as far off as predicting no change. Against internal photoemission, the conduction edges of insulators other than silica lay 0.5 eV too low on silicon, on average, and 0.5 eV too high on germanium. Barriers for holes were 0.7 eV too high on average, and Al₂O₃'s and HfO₂'s on silicon 0.9 to 2.3 eV too high. Nine of the alloy channels weren't compared, SiGe among them. The channel's gap, which the barrier for electrons subtracts, is unchecked, as are the density, the permittivity and the bonds.", "properties": {}}, "caveats": ["The potential feels no long-range field, and it sets where the ions near the interface end up, and so the interface's dipole. Melting eight pairs again in r²SCAN moved their mean barriers by up to 0.7 eV, and the standard errors leave that out.", "A stack has a gap if r²SCAN gives it over 0.3 eV at its one k-point. The others are averaged in, and the mean is unsound if they are the majority.", "By our own rule, a cell is partly crystallised if its cations' strongest Bragg peak is over half a perfect crystal's. Glassy ones have 0.15 to 0.4 of it, and some lie between.", "The hybrid's gaps of these glasses can miss those of real films by about 2 eV either way. Silica's is 9.9 eV against a measured 8.9 (Afanas'ev and Stesmans, 2000)."], "percent_of_stacks_with_a_gap": 80.0, "channel_gap_ev": 0.881, "values": {"electron_barrier_ev": 1.751, "hole_barrier_ev": 1.691, "insulator_gap_ev": 4.322, "density_g_cm3": 4.965, "optical_permittivity": 4.044}, "standard_errors_of_sampling": {"electron_barrier_ev": 0.132, "hole_barrier_ev": 0.128, "insulator_gap_ev": 0.099, "density_g_cm3": 0.025, "optical_permittivity": 0.017}, "standard_deviation_between_stacks_ev": 0.325, "with_the_glass_edges_from": {"r2scan": {"electron_barrier_ev": 1.3, "hole_barrier_ev": 0.897}, "hse06": {"electron_barrier_ev": 1.519, "hole_barrier_ev": 1.442}, "dielectric_dependent_pbe0_at_rest": {"electron_barrier_ev": 1.85, "hole_barrier_ev": 1.812}}, "partly_crystallised_but_counted_with_the_rest": {"stacks": "1 of 10", "cells_of_the_glass": "0 of 6"}, "definitions": "The barrier for holes is the channel's valence edge less the insulator's, and that for electrons is the insulator's conduction edge less the channel's. By our own rule, the glass's valence edge passes over one filled level for every 20 anions, which in oxides usually puts it 0.2 to 0.7 eV under the highest, and with nitrogen can put it further. Its conduction edge passes over up to as many empty levels that are spread over fewer than ten atoms.", "run_times": ["r²SCAN and HSE06 on the channel's crystal in our DFT code (8 atoms): 40 s on 16 vCPUs (AMD EPYC).", "melt, quench and vibrations of the glass with PET-MAD, 6 runs (97 atoms): 1,808 to 3,232 s each on 4 vCPUs (AMD EPYC).", "r²SCAN relaxation of the glass in our DFT code, 6 runs (97 atoms): 162 to 322 s each on 16 vCPUs (AMD EPYC, Intel Xeon).", "levels of the glass in our DFT code, once with HSE06 and twice with dielectric-dependent PBE0, 6 runs (97 atoms): 227 to 491 s each on 16 vCPUs (AMD EPYC, Intel Xeon).", "melt and quench of the insulator on the channel with PET-MAD, 10 runs (220 atoms): 570 to 2,339 s each on 16 vCPUs (AMD EPYC, Intel Xeon).", "r²SCAN relaxation of the stack in our DFT code, 10 runs (220 atoms): 205 to 531 s each on 16 vCPUs (AMD EPYC, Intel Xeon)."]}